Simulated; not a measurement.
{"formula": "(VO)2(C2O4)(OH)2·2H2O", "space_group": "P-1", "property": "magnetic ordering temperature, exchange couplings and magnons", "method": {"name": "r²SCAN+U+rVV10 (U = 1 eV on V) fit to collinear orders' energies, with a classical Monte Carlo", "program": "The DFT code and UppASD 6.0.2", "known_error": "On oxides and fluorides with a U it was mostly too low, and came within a quarter of the measured ordering temperature for 7 of 9 in our first test but only 1 of 11 in a second, where it gave 0.1 to 2 times the measured one, and it was far too high for a ferromagnetic iodide."}, "notes": ["These values belong to the calculated collinear order, which may well not be the real one, and another order would have others.", "The couplings are from the energies of collinear orders, with the relaxed crystal held. 24 runs were made, in cells of up to 40 atoms. The k-meshes have 24 to 60 points.", "The magnons are from linear spin-wave theory without anisotropy.", "The Curie–Weiss temperature is much rougher than an ordering temperature, and can have the wrong sign where couplings compete.", "A coupling's neighbours are the number of such pairs that an atom of its first site has, on average.", "With the same couplings, quantum spins S would have mean-field and Curie–Weiss temperatures (S + 1)/S times as large as these classical ones.", "With a U the couplings and magnons may still be too strong. Classical spins order too low, which can hide that in the temperature.", "The remaining notes are on the crystal's structure and ground state.", "r²SCAN+U+rVV10 can choose the wrong magnetic order, or give one to a crystal that really has none.", "A U can give moments to a compound with one d electron that really has none, as it does the metal SrVO₃, and VO₂, whose ions really pair."], "caution": "The crystal's structure or ground state is in some doubt; see the notes after the results.", "structure": {"cell": {"a": 5.114, "b": 5.582, "c": 7.134, "alpha": 76.1, "beta": 69.3, "gamma": 76.23}, "sites": [["V", "2i", 0.0584, 0.2089, 0.3122], ["H", "2i", 0.1666, 0.6378, 0.2936], ["H", "2i", 0.2351, 0.125, 0.6317], ["H", "2i", 0.4642, 0.4544, 0.2744], ["C", "2i", 0.4034, 0.0557, 0.9343], ["O", "2i", 0.064, 0.1283, 0.5972], ["O", "2i", 0.1649, 0.1743, 0.017], ["O", "2i", 0.241, 0.6101, 0.6668], ["O", "2i", 0.2898, 0.4902, 0.2343], ["O", "2i", 0.5024, 0.0187, 0.7537]], "relaxed_in": "r²SCAN+U+rVV10 (U = 1 eV on V)", "starting_structure": "a calculated one from the Materials Cloud three-dimensional crystals database, as copied in the data set Massive Atomic Diversity"}, "values": {"neel_temperature_K": 5.1, "mean_field_temperature_K": 14, "curie_weiss_temperature_K": 11, "model_keeps_the_order": true, "magnon_bandwidth_meV": 13, "fastest_magnon_speed_km_per_s": 1.0, "slowest_magnon_speed_km_per_s": 0.38, "mean_spins_with_what_they_induce_μB": {"V": 1.0}, "chief_couplings": [{"pair": "V–V", "distance_Å": 3.08, "neighbours": 1, "spins": "parallel", "J_meV": 2.71}, {"pair": "V–V", "distance_Å": 4.5, "neighbours": 1, "spins": "parallel", "J_meV": 0.19}, {"pair": "V–V", "distance_Å": 4.98, "neighbours": 1, "spins": "opposed", "J_meV": 0.02}, {"pair": "V–V", "distance_Å": 5.11, "neighbours": 2, "spins": "parallel", "J_meV": 0.1}, {"pair": "V–V", "distance_Å": 5.58, "neighbours": 2, "spins": "parallel", "J_meV": 0.08}, {"pair": "V–V", "distance_Å": 5.61, "neighbours": 1, "spins": "opposed", "J_meV": -0.36}, {"pair": "V–V", "distance_Å": 5.76, "neighbours": 1, "spins": "opposed", "J_meV": 0.0}, {"pair": "V–V", "distance_Å": 5.79, "neighbours": 1, "spins": "parallel", "J_meV": 0.0}, {"pair": "V–V", "distance_Å": 5.91, "neighbours": 1, "spins": "parallel", "J_meV": -0.02}, {"pair": "V–V", "distance_Å": 6.05, "neighbours": 1, "spins": "opposed", "J_meV": -0.16}, {"pair": "V–V", "distance_Å": 6.61, "neighbours": 2, "spins": "parallel", "J_meV": 0.01}, {"pair": "V–V", "distance_Å": 7.13, "neighbours": 2, "spins": "opposed", "J_meV": 0.0}, {"pair": "V–V", "distance_Å": 7.16, "neighbours": 2, "spins": "opposed", "J_meV": 0.01}]}, "ground_state": {"method": "r²SCAN+U+rVV10", "program": "dft", "energy_above_hull_meV_per_atom": 37, "magnetic_order": "antiferromagnetic", "kind_of_order_is_decided_in_this_method": false}, "notes_on_the_results": {"notes": ["They are fitted to E = −Σ J e·e over pairs of unit vectors, so a positive J favours parallel spins. There are 13 couplings, out to 7.2 Å, which take in those of longer bonds. The fit has no separate term for one bond within that reach, at 6.14 Å, so its coupling is either missing or taken in by others. The fit misses the energies by 0.00 meV per spin, where those energies span 3.6 meV per spin.", "All of one atom's couplings add up to: V +3.73 meV. In such a sum each counts as positive where it favours this order. In the model, parallel spins lie 0.49 meV per spin above this order, with the structure held.", "In the model this order is stable against every small turn, so no spiral, canting or other order lies lower.", "The remaining notes are on the crystal's structure and ground state.", "The magnetic order is undecided, since the lowest states are too close to rank with confidence.", "The gap depends on the order: in r²SCAN+U+rVV10 and on the same k-points, another state, with a net moment of 1.0 μB per formula unit, has a gap that is 0.11 eV narrower."]}, "run_times": {"this_property": ["r²SCAN+U+rVV10 single point, 24 runs (spin-polarised): from 8 s (40 atoms, 24 k-points) to 21 s (40 atoms, 30 k-points) on 16 vCPUs (AMD EPYC), summing to 5.2 min.", "UppASD, classical Heisenberg Monte Carlo temperature scan with the model's ground state and spin waves (4 spins and 36 couplings per cell, supercells of some thousands of spins): 44 s on 16 vCPUs (AMD EPYC).", "Together these used 94 vCPU-minutes."]}}